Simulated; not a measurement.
{"formula": "Mg2HgZnSe4", "space_group": "I-42m", "property": "point defect", "of": {"defect": "Se vacancy"}, "method": {"name": "HSE06 supercell at one k-point, with the atoms held where r²SCAN+rVV10 left them after a search in PBEsol, and corrected for its size", "program": "VASP 6.6.1, with our DFT code for the band gap and the permittivities, and pydefect 0.10.1 for the correction", "known_error": "Seven anion vacancies' levels were 0.5 eV from measured ones on average."}, "notes": ["Charges from +2 to 0 were calculated, in a supercell of 48 atoms whose images lie 11.1 Å apart. There, at one mean-value k-point, away from Γ, VASP relaxed eight defect structures with PBEsol, and then, with r²SCAN+rVV10, the best at each charge that the defect held. A relaxation stops, often at its first step in the second functional, once it is predicted to gain under 4 meV more in the first or 8 meV in the second, and that gain is counted. One that runs out of steps may have up to 50 meV left. The size correction (after Kumagai and Oba) uses a static permittivity of 9.8 to 10.1 by axis.", "Only the nearest neighbours are listed, so longer bonds may be left out.", "The remaining notes are on the crystal's structure and ground state.", "The gap in r²SCAN+rVV10 is typically 20 to 30% too narrow, by our tests.", "With spin–orbit coupling a gap in r²SCAN+rVV10 is usually too narrow, so it needn't be nearer the real one than the gap without."], "caution": "Some of these results are doubtful; see the notes after them.", "structure": {"cell": {"a": 5.936, "c": 11.681}, "sites": [["Mg", "4d", 0, 0.5, 0.25], ["Hg", "2a", 0, 0, 0], ["Zn", "2b", 0, 0, 0.5], ["Se", "8i", 0.2338, 0.2338, 0.3747]], "relaxed_in": "r²SCAN+rVV10", "starting_structure": "a calculated one from the Alexandria database"}, "values": {"host_band_gap_eV": 2.13, "stable_charges": [2, 0], "further_charges_may_be_stable": true, "transition_levels": [{"charges": "+2/0", "above_valence_band_eV": 1.14, "below_conduction_band_eV": 0.99}]}, "ground_state": {"method": "r²SCAN+rVV10", "program": "our DFT code", "energy_above_hull_meV_per_atom": 29, "magnetic_order": "none"}, "notes_on_the_results": {"notes": ["VASP then ran HSE06 on four of the defect's structures and on the perfect cell, with the atoms held. Those are the states that were stable in r²SCAN or might become so, and the hybrid hasn't tested any other charge. The valence-band top is the perfect cell's highest level, moved by r²SCAN's step from its k-point to the true top, and the gap of 2.1 eV is HSE06's by our DFT code. These values leave out spin–orbit coupling, which narrows the ground state's gap by 0.11 eV.", "As the Fermi level rises through the gap, the defect's charge goes from +2 to 0. (+2/0) lies 1.14 eV above the valence-band top and 0.99 eV below the conduction-band bottom. It takes more than one electron at once (negative U), and there the charge +1 lies 0.58 eV higher. No negative state was found to be stable in the gap.", "Counting from the valence-band top, the study from r²SCAN+rVV10's energies, in the same gap, has (+2/0) at 0.92 eV.", "At a charge of +2, its nearest Zn (at first 2.45 Å away) moves about 0.6 Å outwards, its 2 nearest Mg (at first 2.56 Å away) move about 0.6 Å outwards, and its nearest Hg (at first 2.67 Å away) moves about 0.65 Å outwards. At a charge of 0, one Hg atom nearby moves 1.3 Å towards the site, and then has 2 Mg at 2.99 Å and 3 Se at 3.11 Å.", "No run was made at a negative charge, since the search stops where PBEsol shows no level of the defect's own for more electrons, so such a state isn't ruled out."]}, "run_times": {"this_property": ["Our DFT code, r²SCAN single point, 2 runs (8 atoms): 8 s (75 k-points) and 9 s (200 k-points) on 4 vCPUs (Intel Xeon 6975P-C).", "Our DFT code, r²SCAN single point with band energies, 3 runs (8 atoms): from 9 s (75 k-points, bands at 3 k-points) to 15 s (75 k-points, bands at 49 k-points) on 4 vCPUs, summing to 33 s.", "Our DFT code, HSE06 single point (8 atoms, 75 k-points): 30 s on 16 vCPUs (AMD EPYC).", "Our DFT code, r²SCAN DFPT Γ-point phonons, permittivity and Born charges with their ground state (8 atoms, 75 k-points, 7×7×7 k-mesh for the density and further k-points of its own for the field's response): 88 s on 4 vCPUs (AMD EPYC 9R45).", "pydefect, finite-size charge corrections, 13 runs: 2 to 5 s each on 4 vCPUs (AMD EPYC), summing to 36 s.", "Its runs, timed or not, include those on the perfect crystal, and the semilocal search for the defect's structures."]}}